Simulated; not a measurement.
{"formula": "CoPt12Ga3", "space_group": "P4/mmm", "property": "relaxed structure and formation energy", "method": {"name": "r²SCAN", "program": "our DFT code", "known_error": "On magnetic metals in our tests, it missed measured formation enthalpies by 0.08 eV per atom and volumes by 2% on average. Its competing phases and elements may have used any of our builds. Put on one zero, their energies agreed within 0.13 meV per atom in nine of ten, but about one magnetic run in fifty ended in another state."}, "notes": ["A learned potential took the relaxation's first steps, and DFT finished it. No distortion of lower symmetry was looked for, except any that an order of spins or orbitals brings, so the crystal may be unstable against one.", "The values with spin–orbit coupling rest on a further run, with no atom moved and the spins started along c. All the others leave it out. In our tests on six compounds, our DFT code and VASP differed by 0.01 eV per atom on average in the coupling's effect on the formation energy.", "The hull is built from a list of measured and predicted phases of these elements, in the same method. Most of those were relaxed by a learned potential and then loosely by DFT, which in a few left the potential's cell as it was.", "In our tests the cohesive energies of 22 transition metals missed by 0.4 eV per atom on average, and a compound carries its elements' errors in proportion.", "The states at the Fermi level are averaged over about 0.1 eV.", "A label such as Pt1 counts that element's sites, in the structure's order.", "The formation energy is relative to ferromagnetic fcc Co (lower in r²SCAN than its usual form), fcc Pt and α-Ga.", "Our list of phases has no other structure of this formula, so none was compared.", "r²SCAN puts the magnetic metals Cr, Fe and Co too low in energy beside many of their compounds, so one that has been made can seem unstable, most of all where that element is among its competing phases. In our tests, the formation energies of CoSb, Co₂P, Zr₂Co, HfCo₂, FeGe, FeSi and Cr₃Si lay about 0.1 to 0.2 eV per atom above measured ones, but those of Pt's alloys with Cr or Fe (CrPt₃, FePt, FePt₃ and Fe₃Pt) lay about as far below.", "r²SCAN can give a metal moments that are too large, or that the real one lacks, and can choose the wrong order."], "caution": "Some of these results are doubtful; see the notes after them.", "values": {"formation_energy_eV_per_atom": -0.371, "energy_above_hull_meV_per_atom": 21, "cohesive_energy_eV_per_atom": 5.46, "band_gap_eV": 0.0, "states_at_fermi_level_per_eV_per_atom": 0.7, "unenhanced_sommerfeld_coefficient_mJ_per_K2_per_mol_of_atoms": 1.66, "density_g_per_cm3": 18.26, "volume_Å3_per_atom": 14.83, "magnetic_order": "ferromagnetic", "kind_of_order_is_decided_in_this_method": false, "net_moment_μB_per_formula_unit": 3.61, "formation_energy_with_spin_orbit_eV_per_atom": -0.344, "band_gap_with_spin_orbit_eV": 0.0, "states_at_fermi_level_with_spin_orbit_per_eV_per_atom": 0.7, "dimensions_of_bonding": 3, "is_polar": false, "nearest_neighbours_Å": {"Co–Pt": 2.73, "Pt–Pt": 2.73, "Pt–Ga": 2.75}, "neighbours": {"Co": "12 Pt (8 at 2.73 and 4 at 2.76 Å) [cuboctahedron]", "Pt1": "8 Pt at 2.73 Å and 4 Co at 2.76 Å [cuboctahedron]", "Pt2, Pt3 and Pt5": "4 Ga at 2.75 to 2.76 Å and 8 Pt at 2.76 to 2.77 Å [cuboctahedron]", "Pt4": "2 Co at 2.73 Å, 8 Pt (2 at 2.73, 4 at 2.76 and 2 at 2.77 Å) and 2 Ga at 2.78 Å [cuboctahedron]", "Ga1 and Ga2": "12 Pt at 2.75 to 2.78 Å [cuboctahedron]"}, "shortest_distances_of_other_pairs_Å": {"Co–Co": 3.9, "Ga–Ga": 3.9, "Co–Ga": 3.91}, "lowest_mixture_of_other_formulas": [{"formula": "Pt3Ga", "space_group": "P4/mbm", "share_of_atoms": 0.75, "formation_energy_eV_per_atom": -0.48, "structure_is_from": "the Materials Project"}, {"formula": "Co2Pt7", "space_group": "Fmmm", "share_of_atoms": 0.188, "formation_energy_eV_per_atom": -0.123, "structure_is_by_analogy": true}, {"formula": "CoPt2", "space_group": "I4/mmm", "share_of_atoms": 0.062, "formation_energy_eV_per_atom": -0.152, "structure_is_from": "Alexandria"}], "energy_above_that_mixture_meV_per_atom": 21}, "structure": {"cell": {"a": 3.897, "c": 15.62}, "sites": [["Co", "1a", 0, 0, 0], ["Pt", "1c", 0.5, 0.5, 0], ["Pt", "1d", 0.5, 0.5, 0.5], ["Pt", "2h", 0.5, 0.5, 0.2489], ["Pt", "4i", 0, 0.5, 0.1228], ["Pt", "4i", 0, 0.5, 0.3745], ["Ga", "1b", 0, 0, 0.5], ["Ga", "2g", 0, 0, 0.2502]], "relaxed_in": "r²SCAN", "before_relaxation": {"source": "a calculated one from the Alexandria database", "space_group": "P4/mmm", "cell": {"a": 3.937, "c": 15.696}, "sites": [["Co", "1a", 0, 0, 0], ["Pt", "1c", 0.5, 0.5, 0], ["Pt", "1d", 0.5, 0.5, 0.5], ["Pt", "2h", 0.5, 0.5, 0.2481], ["Pt", "4i", 0, 0.5, 0.1219], ["Pt", "4i", 0, 0.5, 0.3742], ["Ga", "1b", 0, 0, 0.5], ["Ga", "2g", 0, 0, 0.2495]]}}, "notes_on_the_results": {"notes": ["The magnetic order is undecided, since the lowest states are too close to rank with confidence."]}, "run_times": {"relaxation_and_ground_state": ["The learned potential PET-OMat, first guess at the structure, which DFT may not use (16 atoms): 13 s on 4 vCPUs (AMD EPYC).", "Our DFT code, r²SCAN single point, 4 runs (16 atoms): from 27 s (196 k-points, light settings) to 64 s (200 k-points, spin-polarised, light settings) on 4 vCPUs (Intel Xeon), summing to 3.0 min.", "Our DFT code, r²SCAN single point, 11 runs (spin-polarised): from 10 s (16 atoms, 256 k-points, light settings) to 96 s (16 atoms, 1,152 k-points) on 16 vCPUs, summing to 8.4 min.", "Our DFT code, r²SCAN relaxation (16 atoms, 196 k-points, spin-polarised, 5 steps): 16 s on 16 vCPUs (AMD EPYC).", "Our DFT code, r²SCAN single point (32 atoms, 384 k-points, spin-polarised): 26 min on 32 vCPUs (Intel Xeon).", "Our DFT code, r²SCAN single point with band energies (16 atoms, 1,152 k-points, bands at 111 k-points, spin-polarised): 2.7 min on 16 vCPUs (Intel Xeon).", "Our DFT code, r²SCAN single point with density of states (16 atoms, 98 k-points, 784-point k-mesh for the density of states, spin-polarised): 20 s on 16 vCPUs (AMD EPYC).", "Our DFT code, r²SCAN+SOC single point with density of states (16 atoms, 98 k-points, 784-point k-mesh for the density of states): 2.5 min on 16 vCPUs (Intel Xeon).", "Together these used 18 vCPU-hours."]}}